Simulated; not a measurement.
{"formula": "LiV3O8", "space_group": "P2_1/m", "property": "band gap", "method": {"name": "HSE06, without phonons or spin–orbit coupling, but for the values that name the coupling", "program": "dft", "known_error": "In our tests on 25 oxides of early transition metals to which it gave 2 to 4 eV, HSE06 missed the measured gap, mostly an edge of absorption, by 0.4 eV on average, and was usually too wide."}, "notes": ["HSE06's band edges were sought on its k-mesh, at points where the ground state's bands lie at or near their edges, and where its own levels pointed to a narrower gap. So a place that symmetry doesn't fix is usually taken from those bands, and is only rough.", "Coordinates of k are in the reciprocal axes of the conventional cell."], "structure": {"cell": {"a": 6.687, "b": 3.547, "c": 11.736, "beta": 104.67}, "sites": [["Li", "2e", 0.1839, 0.25, 0.1818], ["V", "2e", 0.6964, 0.25, 0.0381], ["V", "2e", 0.7304, 0.25, 0.3069], ["V", "2e", 0.8691, 0.25, 0.5808], ["O", "2e", 0.0527, 0.25, 0.4286], ["O", "2e", 0.1809, 0.25, 0.6758], ["O", "2e", 0.3928, 0.25, 0.9589], ["O", "2e", 0.5043, 0.25, 0.22], ["O", "2e", 0.6695, 0.25, 0.4506], ["O", "2e", 0.7628, 0.25, 0.6884], ["O", "2e", 0.8224, 0.25, 0.938], ["O", "2e", 0.8738, 0.25, 0.1731]], "relaxed_in": "r²SCAN", "starting_structure": "a calculated one from the Materials Project"}, "values": {"band_gap_eV": 2.97, "gap_type": "indirect", "valence_top_at": "near k = (0.49, 0.45, −0.48)", "conduction_bottom_at": "zone-boundary point k = (0.5, 0, 0)", "least_direct_gap_eV": 3.33, "least_direct_gap_at": "near k = (0.3, 0, −0.17)", "band_gap_with_spin_orbit_eV": 2.97}, "ground_state": {"method": "r²SCAN", "program": "dft", "energy_above_hull_meV_per_atom": 0, "band_gap_eV": 1.89, "magnetic_order": "none"}, "notes_on_the_results": {"notes": ["Spin–orbit coupling doesn't change the gap in r²SCAN on this structure, and so is taken not to change HSE06's."]}, "run_times": {"this_property": ["HSE06 single point with band energies (24 atoms, 40 k-points, bands at 7 k-points): 46 s on 16 vCPUs (AMD EPYC).", "r²SCAN+SOC single point with band energies (24 atoms, 40 k-points, with a search for the band edges over many further k-points): 18 s on 16 vCPUs (AMD EPYC).", "Together these used 17 vCPU-minutes.", "Of these, the runs added for a study of the band edges with spin–orbit coupling (methods run: r²SCAN+SOC) used 4.8 vCPU-minutes.", "A calculation may also rest on runs that weren't added for it."]}}